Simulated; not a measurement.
{"formula": "BaHfS3", "space_group": "Pnma", "property": "elastic stiffness", "method": {"name": "r²SCAN, from the stresses under strains of about 1% with the atoms relaxed, at 0 K", "program": "dft", "known_error": "In our tests of r²SCAN on semiconductors and insulators without moments, the bulk modulus was typically 6% from the measured one (167 crystals), and the shear modulus 4%, mostly too high (57)."}, "notes": ["The constants are the independent ones, in Voigt's notation, with x along a and y in the plane of a and b.", "The first three moduli are a polycrystal's, as Hill's means of Reuss's and Voigt's bounds, and they give the sound speeds and the Debye temperature. The hydrostatic bulk modulus is a single crystal's, in the limit of zero pressure. The minimum conductivity is Cahill's estimate of what vibrations alone would carry in the same solid fully disordered, at high temperature, and isn't the crystal's.", "An elastically stable crystal can still have unstable vibrations.", "The values leave out spin–orbit coupling.", "The remaining notes are on the crystal's structure and ground state.", "A crystal with this formula and space group has been made, but this one began from another, predicted structure, and needn't have the same arrangement of atoms.", "The gap in r²SCAN is typically 20 to 30% too narrow, by our tests."], "structure": {"cell": {"a": 8.785, "b": 3.864, "c": 14.423}, "sites": [["Ba", "4c", 0.0638, 0.25, 0.1751], ["Hf", "4c", 0.3364, 0.25, 0.9418], ["S", "4c", 0.2185, 0.25, 0.7897], ["S", "4c", 0.3269, 0.25, 0.5049], ["S", "4c", 0.4793, 0.25, 0.1022]], "relaxed_in": "r²SCAN", "starting_structure": "a calculated one from the Materials Project"}, "values": {"bulk_modulus_GPa": 55.0, "shear_modulus_GPa": 31.9, "young_modulus_GPa": 80.2, "poisson_ratio": 0.26, "elastically_stable": true, "elastic_constants_GPa": {"C11": 65.0, "C12": 34.3, "C13": 46.4, "C22": 125, "C23": 29.5, "C33": 95.4, "C44": 36.5, "C55": 31.6, "C66": 46.1}, "density_g_per_cm3": 5.59, "hydrostatic_bulk_modulus_GPa": 53.8, "bulk_modulus_bounds_GPa": [53.8, 56.2], "shear_modulus_bounds_GPa": [29.3, 34.5], "universal_anisotropy_index": 0.93, "bulk_over_shear_modulus": 1.72, "young_moduli_along_x_y_z_GPa": [39.0, 106, 62.0], "linear_compressibilities_along_x_y_z_per_TPa": [10.1, 4.23, 4.25], "longitudinal_sound_speed_km_per_s": 4.18, "transverse_sound_speed_km_per_s": 2.39, "mean_sound_speed_km_per_s": 2.65, "debye_temperature_K": 272, "minimum_lattice_thermal_conductivity_W_per_m_K": 0.59}, "ground_state": {"method": "r²SCAN", "program": "dft", "energy_above_hull_meV_per_atom": 0, "magnetic_order": "none"}, "run_times": {"this_property": ["r²SCAN relaxation in a fixed cell for the elastic constants, 7 runs (20 atoms, 42 k-points): from 13 s (3 steps) to 27 s (5 steps) on 16 vCPUs, summing to 2.6 min."]}}